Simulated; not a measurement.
{"formula": "Ni2TaGa", "space_group": "P6_3/mmc", "property": "relaxed structure and formation energy", "method": {"name": "r²SCAN", "program": "dft", "known_error": "On alloys and other crystals with few anions or none in our tests, it missed measured formation enthalpies by 0.05 eV per atom and volumes by 1.5% on average. Its competing phases and elements may have used any of our builds. Put on one zero, their energies agreed within 0.13 meV per atom in nine of ten, but about one magnetic run in fifty ended in another state."}, "notes": ["A learned potential took the relaxation's first steps, and DFT finished it. No distortion of lower symmetry was looked for, except any that an order of spins or orbitals brings, so the crystal may be unstable against one.", "The values with spin–orbit coupling rest on a further run, with no atom moved and the spins started along c. All the others leave it out.", "The hull is built from a list of measured and predicted phases of these elements, in the same method. Most of those were relaxed by a learned potential and then loosely by DFT, which in a few left the potential's cell as it was.", "In our tests the cohesive energies of 22 transition metals missed by 0.4 eV per atom on average, and a compound carries its elements' errors in proportion.", "The states at the Fermi level are averaged over about 0.1 eV."], "caution": "Some of these results are doubtful; see the notes after them.", "structure": {"cell": {"a": 4, "c": 7.663}, "sites": [["Ni", "4f", "1/3", "2/3", 0.5878], ["Ta", "2c", "1/3", "2/3", 0.25], ["Ga", "2a", 0, 0, 0]], "relaxed_in": "r²SCAN", "before_relaxation": {"source": "a calculated one from the Alexandria database", "space_group": "P6_3/mmc", "cell": {"a": 4.046, "c": 7.72}, "sites": [["Ni", "4f", "1/3", "2/3", 0.588], ["Ta", "2c", "1/3", "2/3", 0.25], ["Ga", "2a", 0, 0, 0]]}}, "values": {"formation_energy_eV_per_atom": -0.405, "energy_above_hull_meV_per_atom": 0, "cohesive_energy_eV_per_atom": 5.43, "band_gap_eV": 0.0, "states_at_fermi_level_per_eV_per_atom": 0.57, "unenhanced_sommerfeld_coefficient_mJ_per_K2_per_mol_of_atoms": 1.34, "density_g_per_cm3": 11.51, "volume_Å3_per_atom": 13.28, "magnetic_order": "ferromagnetic", "kind_of_order_is_decided_in_this_method": false, "net_moment_μB_per_formula_unit": 0.21, "formation_energy_with_spin_orbit_eV_per_atom": -0.404, "band_gap_with_spin_orbit_eV": 0.0, "states_at_fermi_level_with_spin_orbit_per_eV_per_atom": 0.59, "dimensions_of_bonding": 3, "is_polar": false, "nearest_neighbours_Å": {"Ni–Ga": 2.41, "Ni–Ta": 2.59}, "neighbours": {"Ni": "3 Ga at 2.41 Å, 4 Ni (1 at 2.49 and 3 at 2.67 Å) and 4 Ta (1 at 2.59 and 3 at 2.62 Å)", "Ta": "8 Ni (2 at 2.59 and 6 at 2.62 Å) and 6 Ga at 3.00 Å", "Ga": "6 Ni at 2.41 Å and 6 Ta at 3.00 Å"}, "shortest_distances_of_other_pairs_Å": {"Ga–Ga": 3.83}, "lowest_mixture_of_other_formulas": [{"formula": "TaNiGa", "space_group": "F-43m", "share_of_atoms": 0.469, "formation_energy_eV_per_atom": -0.398, "structure_is_from": "Alexandria"}, {"formula": "TaNi3", "space_group": "I4/mmm", "share_of_atoms": 0.375, "formation_energy_eV_per_atom": -0.341, "structure_is_from": "the Materials Project"}, {"formula": "Ni2Ga3", "space_group": "P-3m1", "share_of_atoms": 0.156, "formation_energy_eV_per_atom": -0.426, "structure_is_from": "the Materials Project"}], "energy_above_that_mixture_meV_per_atom": -24}, "measured": ["Measured on TaGaNi2 (Fm-3m): volume 13.05 Å³/atom (diffraction)."], "notes_on_the_results": {"notes": ["The formation energy is relative to ferromagnetic fcc Ni, bcc Ta and α-Ga.", "Another structure of this formula, a measured one (COD 1522471) in space group Fm-3m, lies 37 meV per atom above the crystal.", "The relaxed crystal is itself among the listed phases, one from Alexandria.", "The magnetic order is undecided, since the lowest states are too close to rank with confidence. DFT often gives a metal weak moments that the real one lacks, so this one's may not be real."]}, "run_times": {"relaxation_and_ground_state": ["The learned potential PET-OMat, first guess at the structure, which DFT may not use (8 atoms): 7 s on 4 vCPUs (AMD EPYC).", "r²SCAN single point, 10 runs (8 atoms): from 8 s (405 k-points, light settings) to 65 s (405 k-points, spin-polarised, light settings) on 4 vCPUs, summing to 3.9 min.", "r²SCAN single point, 2 runs (16 atoms, 250 k-points, spin-polarised, light settings): 23 to 43 s each on 16 vCPUs.", "r²SCAN relaxation (8 atoms, 405 k-points, spin-polarised, 6 steps): 7 s on 16 vCPUs (AMD EPYC).", "r²SCAN single point with band energies (8 atoms, 1,008 k-points, bands at 168 k-points, spin-polarised): 17 s on 16 vCPUs (Intel Xeon).", "r²SCAN single point with density of states (8 atoms, 196 k-points, 1,568-point k-mesh for the density of states, spin-polarised): 35 s on 4 vCPUs (Intel Xeon).", "r²SCAN+SOC single point with density of states (8 atoms, 196 k-points, 1,568-point k-mesh for the density of states): 16 s on 16 vCPUs (AMD EPYC).", "Together these used 47 vCPU-minutes."]}}